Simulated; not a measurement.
{"formula": "Nb4GeB", "space_group": "P4/mcc", "property": "Bader charges", "method": {"name": "r²SCAN, with Bader's analysis of the density", "program": "our DFT code", "known_error": "In our tests on over 100 crystals, our DFT code's and VASP's mean charges of an element differed by 0.01 e in the median, and by about 0.3 e at most, in perchlorates, where our DFT code's match a calculation with all the electrons."}, "notes": ["A Bader charge is not an oxidation state: in a salt it's usually smaller, and in an alloy it also counts how the atoms share the space.", "Our own script averages the atoms' charges, and gives any maximum of the density on a bond between two like atoms of a non-metal or metalloid to those atoms.", "Electrons between the atoms, as in an electride, count as an atom's unless the density has a maximum there."], "values": {"mean_charges_e": {"Nb": 0.65, "Ge": -1.13, "B": -1.48}, "mean_basin_volumes_Å3": {"Nb": 15.8, "Ge": 17.6, "B": 11.6}}, "structure": {"cell": {"a": 6.016, "c": 5.091}, "sites": [["Nb", "8m", 0.1842, 0.3563, 0], ["Ge", "2a", 0, 0, 0.25], ["B", "2c", 0.5, 0.5, 0.25]], "relaxed_in": "r²SCAN", "starting_structure": "a calculated one from the Alexandria database"}, "ground_state": {"method": "r²SCAN", "program": "our DFT code", "energy_above_hull_meV_per_atom": 59, "magnetic_order": "none"}, "run_times": {"this_property": ["Our DFT code, r²SCAN single point with Bader charges (12 atoms, 448 k-points): 33 s on 4 vCPUs (AMD EPYC)."]}}